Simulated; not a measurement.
{"formula": "Y3O4Cl", "space_group": "Cmcm", "property": "lattice thermal conductivity", "of": {"temperature_K": 600}, "method": {"name": "the phonons' Boltzmann equation with three-phonon, four-phonon and isotope scattering, and wave-like tunnelling between branches, on forces from r²SCAN", "program": "The DFT code, phono3py 4.13 and FourPhonon 1.3, with our own scripts for the force constants", "known_error": "In our test of r²SCAN near 300 K on 7 crystals with such strongly damped phonons, it was typically a factor of 1.4 from the measured value, and mostly too low."}, "notes": ["The crystal is taken as perfectly ordered, and any mixing of its elements on one kind of site, as in a solid solution, would usually lower the conductivity, and greatly if their masses differ widely.", "The conductivity is a mean over directions, for the perfect lattice as it is at 0 K, whether or not that survives to this temperature.", "The force constants were fitted to the forces in 86 randomly displaced supercells, with Born charges found by perturbation theory with r²SCAN.", "The strongest bonds set the cubic forces' share, which says little of a loosely held atom.", "The carriers' medians are weighted by the heat that each mode carries, and that of the free path needn't be the product of the other two. These medians follow whichever modes still carry the heat, so more scattering can raise them.", "Branches are counted from the lowest at each wavevector.", "The phonons' mesh has 550 wavevectors, and a listed mode's share of the heat is that of all its equivalent wavevectors together. The modes nearest Γ also stand for the longer waves that the mesh misses, so their shares, and those of the lowest frequencies, depend on the mesh. The four-phonon rates are sampled at random, so the lifetime and share of a mode that is scattered mostly that way can be far off.", "Tunnelling between branches is in the conductivity, and is left out of the shares of the heat and of the medians.", "An element's sites are numbered in the order in which the structure lists them.", "Wavevectors q are in the reciprocal axes of the conventional cell. After ≡ comes the shortest equivalent one.", "The remaining notes are on the crystal's structure and ground state.", "The gap in r²SCAN is typically 20 to 30% too narrow, by our tests."], "caution": "Some of these results are doubtful; see the notes after them.", "values": {"conductivity_W_per_m_K": 2.4, "conductivity_by_axis_W_per_m_K": null, "isotopically_pure_conductivity_W_per_m_K": 2.4, "conductivity_in_100_nm_grains_W_per_m_K": 2.1, "frequency_below_which_heat_is_carried_in_100_nm_grains_cm-1": {"50%": 130, "90%": 422}, "percent_of_heat_by_the_lowest_three_branches_in_100_nm_grains": 32, "lattice_thermal_diffusivity_mm2_per_s": 1.0, "isochoric_heat_capacity_MJ_per_m3_K": 2.31, "heat_carriers": {"median_free_path_nm": 2.6, "median_speed_km_per_s": 2.7, "median_lifetime_ps": 1.0, "percent_of_heat_capacity_that_carries_half_the_heat": 4.5}, "frequency_below_which_heat_is_carried_cm-1": {"50%": 109, "90%": 410}, "percent_of_heat_by_frequency_cm-1": {"0 to 50": 33, "50 to 100": 14, "100 to 150": 10, "150 to 200": 11, "200 to 250": 12, "250 to 300": 5, "300 to 350": 2, "350 to 400": 2, "400 to 450": 5, "450 to 500": 2, "over 500": 4}, "percent_of_heat_by_branch": {"1": 14, "2": 16, "3": 10, "4": 2, "5": 1, "6": 3, "7 to 48": 55}, "modes_that_carry_the_most_heat": [{"branch": 3, "at": "q = (0, 0, 1/5)", "equivalent_wavevectors": 2, "frequency_cm-1": 38, "speed_km_per_s": 5.9, "lifetime_ps": 14, "percent_of_heat": 2.5}, {"branch": 2, "at": "q = (0, 0, 1/5)", "equivalent_wavevectors": 2, "frequency_cm-1": 23, "speed_km_per_s": 3.9, "lifetime_ps": 34, "percent_of_heat": 2.4}, {"branch": 3, "at": "q = (0, 1/5, 0)", "equivalent_wavevectors": 2, "frequency_cm-1": 38, "speed_km_per_s": 6.5, "lifetime_ps": 12, "percent_of_heat": 2.4}, {"branch": 2, "at": "q = (1/11, 0, 0)", "equivalent_wavevectors": 2, "frequency_cm-1": 30, "speed_km_per_s": 3.8, "lifetime_ps": 23, "percent_of_heat": 2.3}, {"branch": 1, "at": "q = (1/11, 1/5, 0)", "equivalent_wavevectors": 4, "frequency_cm-1": 32, "speed_km_per_s": 3.9, "lifetime_ps": 13, "percent_of_heat": 2.1}, {"branch": 2, "at": "q = (0, 1/5, 1/5)", "equivalent_wavevectors": 4, "frequency_cm-1": 30, "speed_km_per_s": 3.6, "lifetime_ps": 18, "percent_of_heat": 2.1}, {"branch": 2, "at": "q = (1/11, 1/5, 0)", "equivalent_wavevectors": 4, "frequency_cm-1": 33, "speed_km_per_s": 3.6, "lifetime_ps": 13, "percent_of_heat": 1.7}, {"branch": 1, "at": "q = (1/11, 1/5, 1/5)", "equivalent_wavevectors": 8, "frequency_cm-1": 35, "speed_km_per_s": 3.9, "lifetime_ps": 5.8, "percent_of_heat": 1.6}], "heat_capacity_weighted_anharmonic_linewidth_percent_of_frequency": 5.9, "that_linewidth_without_four_phonon_scattering_percent": 3.7, "cubic_forces_at_classical_thermal_displacements_percent_of_harmonic": 20, "four_phonon_percent_of_heat_carrying_phonons_scattering": 20, "tunnelling_percent_of_conductivity": 20}, "structure": {"cell": {"a": 4.025, "b": 11.62, "c": 11.602}, "sites": [["Y", "4c", 0, 0.3763, 0.25], ["Y", "8f", 0, 0.3204, 0.6013], ["O", "4c", 0, 0.5611, 0.25], ["O", "4c", 0, 0.8022, 0.25], ["O", "8f", 0, 0.267, 0.0886], ["Cl", "4a", 0, 0, 0]], "relaxed_in": "r²SCAN", "starting_structure": "a calculated one from the Materials Cloud three-dimensional crystals database, as copied in the data set Massive Atomic Diversity"}, "ground_state": {"method": "r²SCAN", "program": "dft", "energy_above_hull_meV_per_atom": 13, "magnetic_order": "none"}, "notes_on_the_results": {"notes": ["The values by direction aren't settled, since the mesh of phonons is too coarse for them.", "The conductivity would be 31% higher without four-phonon scattering, and 2% lower in the relaxation-time approximation.", "Our own correction for the longest sound waves, which phono3py's mesh samples poorly, gives 7% of the conductivity.", "The grains' walls are taken to scatter every phonon. The conductivity in grains includes 0.48 W/(m K) of tunnelling, which was calculated again with the walls' scattering added to the modes' widths.", "Tunnelling isn't calculated again for the mean values without four-phonon scattering and with one isotope of each element, but is held at 0.48 W/(m K).", "By the fitted force constants, the lowest optical mode at Γ is 48 cm⁻¹, with 56% of its kinetic energy on Cl and 35% on Y (21% on Y2 and 14% on Y1); and the lowest mode of the waves that double the cell, at the zone-boundary point q = (1, 0, 0) ≡ (0, 1, 0), is 18 cm⁻¹, moving the atoms mostly along a, with 85% of its kinetic energy on Y (54% on Y2 and 31% on Y1) and 15% on O. Under 40 cm⁻¹ the fit can be off by tens of cm⁻¹, and can hide a weak instability. A mode can be low because its atoms are heavy, so these shares needn't show which atom is held most loosely.", "At 600 K its phonons are strongly damped. Heat then also shifts their frequencies, which is left out, and can change the value by a third or more.", "A separate calculation of its harmonic spectrum, by frozen waves, found no imaginary mode at its own wavevectors."]}, "run_times": {"this_property": ["Drawing of randomly displaced supercells: 1 s on 4 vCPUs (AMD EPYC).", "r²SCAN single point, 54 runs: from 7 s (48 atoms, 2×2×2 k-mesh) to 23 s (80 atoms, 2×2×2 k-mesh) on 16 vCPUs (AMD EPYC), summing to 10 min.", "r²SCAN single point, 36 runs: from 8 s (64 atoms, 2 k-points) to 28 s (80 atoms, 2 k-points) on 4 vCPUs (AMD EPYC), summing to 11 min.", "r²SCAN DFPT permittivity and Born charges with their ground state (16 atoms, 40 k-points, further k-points of its own for the field's response): 23 s on 4 vCPUs (Intel Xeon 6975P-C).", "phono3py and FourPhonon, phonon Boltzmann transport with three-phonon scattering and randomly sampled four-phonon processes, after a fit of force constants to given forces (16 atoms, 550 three-phonon q-points): 3.9 min on 16 vCPUs (AMD EPYC).", "Together these used 4.5 vCPU-hours."]}}